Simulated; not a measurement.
{"material": "amorphous La₅₁Hf₃₉Zr₁₀ oxynitride with 10% N", "family": "amorphous high-κ oxides", "design": {"base": "La", "second": "Hf", "second_percent": 39, "third": "Zr", "third_percent": 10, "fourth": null, "fourth_percent": 0, "nitrogen": 10}, "nominal_atomic_percent": {"Hf": 14.65, "La": 19.16, "N": 6.24, "O": 56.19, "Zr": 3.76}, "method": "The learned potential PET-MAD-S 1.6 cooled 6 melts of about 99 atoms (starting temperature 4300 to 4500 K) at 94 to 99 K/ps, with its pressure corrected to DFT's, to 45% of their starting temperature, and then to 300 K in a few ps. r²SCAN+rVV10 then relaxed each glass's atoms and volume at 0 K. Springs kept the hot anions from pairing. So fast a quench leaves more disorder than a real glass has, and the composition may really crystallise or unmix. VASP then calculated the cells in r²SCAN+rVV10 at one k-point, without spin. A cell counts as relaxed if no force is over 0.15 eV/Å. A learned potential proposes how the ions follow a strain or a field, and directions in which it slides are pinned. That can leave one cell's modulus a fifth too high. The moduli are Voigt's averages, an upper bound. Neighbours are counted within 1.32 times the cation's usual distance to its three nearest anions, and their means are over the cations. The mean bond length averages each kind of bond's median. The formation energy is from the elements' crystals and molecules, whose runs had their own cutoff and k-meshes, with no correction. The electrons' responses are plain r²SCAN's. The spectrum is of independent electrons on a finer mesh, with the empty bands raised by HSE06's shift. Tauc's line is fitted where α is 30,000 to 200,000 per cm, and no gap is given where it ends well below the cells' lowest transitions. The index is at 633 nm, from ε∞ in a finite field, with that spectrum's dispersion.", "check_against_measurements": {"summary": "Against measurements on dense films and bulk glasses of oxides and oxynitrides, this method's mean error, and its root-mean-square error in a change, were: density 1% low and 5% (45 cases); Young's modulus 18% low and 21% (29 cases); index 1% high and 3% (34 cases); dielectric constant κ 3% low and 37% (76 cases); Tauc gap 13% low and 23% (31 cases, and 1 with no value). Over amorphous materials of all sorts, they were 1% high and 2% for 50 bond lengths, and 1% high and 13% for 53 coordination numbers. No formation energy or thermal conductivity was compared.", "properties": {"density": {"bar": "met", "least_change_taken_as_resolved": "12%"}, "Young's modulus": {"bar": "missed, with an error in a change of 21% (23% among films), against a bar of 11% and 64% for predicting no change", "least_change_taken_as_resolved": "26%"}, "refractive index": {"bar": "missed, with an error in a change of 4.1% among films, against a bar of 3.5% and 19% for predicting no change", "least_change_taken_as_resolved": "7%"}, "dielectric constant κ": {"bar": "missed, with an error in a change of 37% (45% among films), against a bar of 15% and 90% for predicting no change", "least_change_taken_as_resolved": "57%"}, "Tauc gap": {"bar": "missed, with an error in a change of 23%, against a bar of 9% and 39% for predicting no change", "least_change_taken_as_resolved": "26%"}, "mean bond length": {"bar": "missed, with an error in a change of 2.7% among films, against a bar of 2% and 22% for predicting no change", "least_change_taken_as_resolved": "4%"}, "mean coordination number": {"bar": "missed, with an error in a change of 13% (15% among films), against a bar of 10% and 69% for predicting no change", "least_change_taken_as_resolved": "17%"}}}, "known_limit": "In the comparison with measurements, five of nine films with much La or Zr had a calculated κ of 1.6 to 1.8 times the measured one, though two of LaLuO₃ had a third too little. So a rise in κ that comes from adding either may not be real.", "density_g_per_cm3": {"mean": 7.263, "standard_error": 0.081, "cells": 6}, "youngs_modulus_gpa": {"mean": 99.515, "standard_error": 4.319, "cells": 6}, "refractive_index": {"mean": 2.126, "standard_error": 0.012, "cells": 4}, "static_dielectric_constant": {"mean": 22.239, "standard_error": 0.917, "cells": 4}, "tauc_gap_ev": {"mean": 4.188, "standard_error": 0.058, "cells": 4}, "mean_coordination": {"mean": 6.357, "standard_error": 0.069, "cells": 6}, "mean_bond_length_angstrom": {"mean": 2.32, "standard_error": 0.008, "cells": 6}, "formation_energy_ev_per_atom": {"mean": -3.516, "standard_error": 0.004, "cells": 6}, "reuss_lower_bound_on_youngs_modulus_gpa": 86.599, "neighbours": {"Hf": {"N": {"number": 0.77, "median_distance_angstrom": 2.088}, "O": {"number": 4.931, "median_distance_angstrom": 2.082}}, "La": {"N": {"number": 0.53, "median_distance_angstrom": 2.588}, "O": {"number": 6.443, "median_distance_angstrom": 2.492}}, "N": {"Hf": {"number": 1.811, "median_distance_angstrom": 2.088}, "La": {"number": 1.649, "median_distance_angstrom": 2.588}, "Zr": {"number": 0.622, "median_distance_angstrom": 2.119}}, "O": {"Hf": {"number": 1.281, "median_distance_angstrom": 2.082}, "La": {"number": 2.212, "median_distance_angstrom": 2.492}, "Zr": {"number": 0.307, "median_distance_angstrom": 2.108}}, "Zr": {"N": {"number": 1.045, "median_distance_angstrom": 2.119}, "O": {"number": 4.682, "median_distance_angstrom": 2.108}}}, "spectrum": {"note": "Near and below the gap it includes the defect states that so fast a quench leaves.", "photon_energy_ev": [3.2, 3.7, 4.2, 4.7, 5.2, 5.7, 6.2, 6.7, 7.2], "epsilon_2": [0.0, 0.0, 0.021, 0.254, 0.911, 1.787, 2.839, 4.052, 4.852]}, "notes_on_the_results": {"remarks": ["HSE06's highest filled and lowest empty levels at Γ, which may be a defect's, lie 3.96, 4.40, 4.30, 4.14 eV apart in the cells. It puts the six levels on each side of the gap 0.94 eV further apart, on average, than r²SCAN does.", "Tauc's line is fitted to the cells' mean r²SCAN spectrum of independent electrons, raised by that much, where α is 30,000 to 200,000 cm⁻¹. α first reaches 10,000 cm⁻¹ at 4.45 eV and 100,000 cm⁻¹ at 5.25 eV.", "The cells' own indices are 2.143, 2.114, 2.097, 2.148, and those cells' mean density is 7.196 g/cm³."]}, "run_times": ["melt and quench on the learned potential PET-MAD-S 1.6 (with VASP's single points, to correct its pressure), 6 runs (96 to 101 atoms): 9,125 to 10,720 s each on 4 vCPUs (AMD EPYC).", "r²SCAN+rVV10 relaxation in VASP, 6 runs (96 to 101 atoms): 772 to 1,621 s each on 16 vCPUs (AMD EPYC, Intel Xeon).", "r²SCAN response to a field in VASP, 4 runs (96 to 101 atoms): 2,018 to 4,050 s each on 16 vCPUs (AMD EPYC, Intel Xeon).", "r²SCAN+rVV10 force constants in VASP, 4 runs (96 to 101 atoms): 965 to 2,725 s each on 16 vCPUs (AMD EPYC).", "r²SCAN+rVV10 elastic constants in VASP, 6 runs (96 to 101 atoms): 1,467 to 7,851 s each on 16 vCPUs (AMD EPYC, Intel Xeon).", "HSE06 levels in VASP, 4 runs (96 to 101 atoms): 465 to 1,408 s each on 16 vCPUs (AMD EPYC, Intel Xeon).", "r²SCAN optical spectrum in VASP, 4 runs (96 to 101 atoms): 1,032 to 2,309 s each on 16 vCPUs (AMD EPYC, Intel Xeon)."]}